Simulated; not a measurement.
{"formula": "Cs2AgHgF6", "space_group": "I4/mmm", "property": "Bader charges", "method": {"name": "r²SCAN, with Bader's analysis of the density", "program": "our DFT code", "known_error": "In our tests on over 100 crystals, our DFT code's and VASP's mean charges of an element differed by 0.01 e in the median, and by about 0.3 e at most, in perchlorates, where our DFT code's match a calculation with all the electrons."}, "notes": ["A Bader charge is not an oxidation state: in a salt it's usually smaller, and in an alloy it also counts how the atoms share the space.", "Our own script averages the atoms' charges, and gives any maximum of the density on a bond between two like atoms of a non-metal or metalloid to those atoms.", "The values leave out spin–orbit coupling.", "The remaining notes are on the crystal's structure and ground state.", "r²SCAN can choose the wrong magnetic order, or give one to a crystal that really has none."], "caution": "The crystal's structure or ground state is in some doubt; see the notes after the results.", "values": {"mean_charges_e": {"Cs": 0.93, "Ag": 1.22, "Hg": 1.3, "F": -0.73}, "mean_basin_volumes_Å3": {"Cs": 33.3, "Ag": 15.2, "Hg": 17.9, "F": 14.9}}, "structure": {"cell": {"a": 6.392, "c": 9.265}, "sites": [["Cs", "4d", 0, 0.5, 0.25], ["Ag", "2a", 0, 0, 0], ["Hg", "2b", 0, 0, 0.5], ["F", "4e", 0, 0, 0.273], ["F", "8h", 0.2331, 0.2331, 0]], "relaxed_in": "r²SCAN", "starting_structure": "a calculated one from the Alexandria database"}, "ground_state": {"method": "r²SCAN", "program": "our DFT code", "energy_above_hull_meV_per_atom": 4, "magnetic_order": "antiferromagnetic"}, "notes_on_the_results": {"notes": ["The remaining notes are on the crystal's structure and ground state.", "Without a U, the gap in r²SCAN of a compound with moments on an open d shell can be several times too narrow."]}, "run_times": {"this_property": ["Our DFT code, r²SCAN single point with Bader charges (20 atoms, 108 k-points, spin-polarised): 40 s on 16 vCPUs (Intel Xeon)."]}}